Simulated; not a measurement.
{"formula": "AlP", "crystal": "AlP", "space_group": "F-43m", "property": "how much a point defect lowers the lattice thermal conductivity", "of": {"defect": "As on P's site", "site": "4c (0.25, 0.25, 0.25)", "charge": 0, "unpaired_electrons": 0, "guest's_distance_from_that_site_in_r²SCAN_Å": 0.0, "masses_amu": {"As": 74.9, "P": 31.0}, "1e20_per_cm3_as_percent_of_the_atoms": 0.2}, "series": ["Defects on P's site in AlP, at a charge of 0, as scatterers of heat", "As on P's site in AlP, at each charge, as a scatterer of heat", "As on P's site in different crystals, at a charge of 0, as a scatterer of heat"], "method": {"programs": "VASP 6.6.1 for the forces, phono3py 4.13 for three-phonon scattering and the Boltzmann equation, FourPhonon 1.3 for four-phonon scattering, and our own scripts for the sum over the three lowest branches, isotope scattering (by Tamura's formula), relaxations, force constants and T-matrix", "steps": ["The defect's spin and starting structure were taken from a separate search of ours in VASP, among several structures. By that search's energies in r²SCAN, set against HSE06's band edges, this is its stable charge for Fermi levels from 0 to 2.28 eV above the valence-band top, in a gap of 2.28 eV.", "It was relaxed in r²SCAN in supercells of 64 and 216 sites, and from r²SCAN's structure in HSE06 and in PBEsol in 64, each at that method's own lattice constants. Since one k-point can distort a defect in the small supercell, r²SCAN relaxed it there with 4 symmetric ones, and the force that one alone then leaves was taken out of the other two methods' relaxations. Its distances and stretching constants are given for the large supercell in r²SCAN, and for the small one in the other two.", "In each of those, force constants were calculated for the guest and its first neighbours, and for any far-moved or spin-bearing atoms and their neighbours, by moves of ±0.02 Å, with symmetry used for equivalent atoms. In r²SCAN's small supercell that was done for the nearest 17 atoms, out to about the second neighbours, and every method takes the outer ones' part from there. HSE06 and PBEsol take the change from the small supercell to the large one from r²SCAN. Further out, to about 11 Å, the change in the force constants comes from the defect's strain and the pure crystal's third-order constants.", "Each phonon's rate of scattering is the T-matrix's, which holds to all orders for one defect in an endless crystal (after Mingo and others, 2010). It's averaged over the defect's orientations, multiplied by the concentration, and added to the phonon's other rates. A rate that is given for a frequency is a weighted mean over the phonons within about 12% of it, each scaled to it as the fourth power (or within about 20% and as the square, for the pure crystal's). So near a sharp resonance it can be far from the rate at that very frequency. Mass and bonds interfere, so their separate parts don't add up to the whole. A resonance here is a frequency at which one scattering channel's phase shift rises through an odd multiple of π/2, where that channel scatters as strongly as it can. It may be sharp or very broad, and is counted only if the shift goes on by at least 0.1π before it falls back. The shifts are found with the crystal's spectrum smoothed over about 0.2% of its highest frequency, so a resonance that needs a sharper feature of that spectrum, such as a flat band's edge, isn't counted. In 200 tests on coarser grids of frequencies and wavevectors, 96% gave the same result within 3%. In the others the lowest resonance moved by up to 60%, or was found on only one grid.", "The pure crystal was relaxed in each method, at 0 K and with no thermal expansion. HSE06's was relaxed in r²SCAN with the hybrid's change in the forces and stress added, as found in a supercell of 64 atoms.", "Its harmonic force constants come from moving each atom by ±0.02 Å, in r²SCAN in a supercell of 216 atoms. HSE06's and PBEsol's are those, plus the method's own difference from r²SCAN in 64 atoms. Each supercell has one k-point, away from Γ, and a cutoff of 420 eV. The dipoles' long-range part has VASP's Born charges in PBEsol, and the electronic permittivity in r²SCAN from our DFT code. It's multiplied by 1.00 in HSE06 and 0.90 in PBEsol, as fitted to their distant force constants.", "Its third- and fourth-order constants were fitted to the forces in small, randomly shaken supercells, in r²SCAN and in PBEsol. HSE06 has no fit of its own. It takes r²SCAN's, with the third order multiplied by 1.00, the ratio of the two methods' cubic forces in one shaken supercell.", "The conductivity is the lattice's alone, with three-phonon, four-phonon and natural isotope scattering, and is a mean over directions unless one is named. Relaxation times were summed over a mesh of 29,791 wavevectors, except in the three lowest branches, which our own script summed over 6,000 distinct ones that crowd towards Γ. There the three- and four-phonon rates are interpolated, with the three-phonon ones near Γ calculated on meshes two and four times as fine. For longer waves than were calculated, both are taken to fall as the square of the frequency. What the full solution of the Boltzmann equation adds to the relaxation times' result was taken from a mesh of 9,261 wavevectors, and the tunnelling between branches was added."], "known_error": "This method missed our pass mark against measurements at 300 K. For 11 impurities that give few free carriers, r²SCAN's added thermal resistivity is typically off by a factor of 1.6, either way, where the mark was 1.5. The worst three are off by 2.5 to 3, and the conductivity itself typically by 22%. Of 21 pairs of their samples that differ clearly, 15 are in the right order. A twelfth impurity gave no result. The change in the force constants is cut off beyond the nearest atoms, in every method alike. Against r²SCAN's own forces for a frozen sound wave, on ten dopants, that put the bonds' part of the scattering off by about 10% in the middle of the acoustic band, and by a typical factor of 1.5 (2.7 at worst) at the lowest frequencies tested, either way. Against published calculations of 12 defects, r²SCAN's added resistivity is within 40% for nine. For three shallow dopants it's about two to four times smaller than theirs, which we haven't explained."}, "results": {"r²SCAN": {"mean_conductivity_at_300_K_W_per_m_K": {"pure": 107, "1e17 per cm³": 107, "1e18 per cm³": 106, "1e19 per cm³": 97.9, "1e20 per cm³": 64.2, "1e21 per cm³": 26.5}, "defects_per_cm3_that_lower_it_by": {"a tenth": 1.2e+19, "half": 1.7e+20}, "with_1e20_defects_per_cm3": {"fall_at_300_K_percent": 40, "added_thermal_resistivity_at_300_K_m_K_per_kW": 6.3, "conductivity_at_300_K_with_part_of_the_scattering_W_per_m_K": {"the change of mass alone": 67.2, "the change of the bonds alone": 104}, "other_conductivities_W_per_m_K": {"at 200 K": {"pure": 195, "with_defects": 94.0}, "at 400 K": {"pure": 73.8, "with_defects": 49.4}, "at 600 K": {"pure": 44.3, "with_defects": 33.7}, "with boundaries that limit free paths to 20 nm, at 300 K": {"pure": 14.5, "with_defects": 12.1}, "with boundaries that limit free paths to 100 nm, at 300 K": {"pure": 37.5, "with_defects": 25.5}, "with boundaries that limit free paths to 1000 nm, at 300 K": {"pure": 76.3, "with_defects": 44.0}}, "below_which_half_of_the_heat_is_carried_by_relaxation_times_at_300_K": {"frequency_THz": {"pure": 3.4}, "free_path_nm": {"pure": 190}}, "mean_scattering_rates_of_phonons_at_300_K_per_ns": {"1 THz": {"by_the_defects": 0.1, "by_their_mass_alone": 0.096, "by_their_bonds_alone": 0.00096, "in_the_pure_crystal": 2.7}, "1.5 THz": {"by_the_defects": 0.65, "by_their_mass_alone": 0.6, "by_their_bonds_alone": 0.0059, "in_the_pure_crystal": 5.5}, "2 THz": {"by_the_defects": 3.1, "by_their_mass_alone": 2.6, "by_their_bonds_alone": 0.026, "in_the_pure_crystal": 6.9}, "3 THz": {"by_the_defects": 68, "by_their_mass_alone": 43, "by_their_bonds_alone": 0.3, "in_the_pure_crystal": 25}, "4 THz": {"by_the_defects": 71, "by_their_mass_alone": 60, "by_their_bonds_alone": 2.5, "in_the_pure_crystal": 40}, "6 THz": {"by_the_defects": 40, "by_their_mass_alone": 30, "by_their_bonds_alone": 4.1, "in_the_pure_crystal": 56}}}, "lowest_resonance": "none up to 7.2 THz, below which over 90% of the pure crystal's heat is carried", "the_guest's_neighbours": [{"to": "4 Al", "distance_Å": 2.43, "stretching_constant_eV_per_Å2": 6.4}], "P's_neighbours_in_the_pure_crystal": [{"to": "4 Al", "distance_Å": 2.37, "stretching_constant_eV_per_Å2": 6.3}], "principal_stiffnesses_against_moving_that_atom_alone_eV_per_Å2": {"As": [12.1, 12.1, 12.1], "P in the pure crystal": [12.5, 12.5, 12.5]}}, "HSE06": {"mean_conductivity_at_300_K_W_per_m_K": {"pure": 107, "1e17 per cm³": 107, "1e18 per cm³": 106, "1e19 per cm³": 97.5, "1e20 per cm³": 64.3, "1e21 per cm³": 26.8}, "defects_per_cm3_that_lower_it_by": {"a tenth": 1.2e+19, "half": 1.8e+20}, "with_1e20_defects_per_cm3": {"fall_at_300_K_percent": 40, "added_thermal_resistivity_at_300_K_m_K_per_kW": 6.2, "conductivity_at_300_K_with_part_of_the_scattering_W_per_m_K": {"the change of mass alone": 67.2, "the change of the bonds alone": 104}, "other_conductivities_W_per_m_K": {"at 200 K": {"pure": 194, "with_defects": 94.4}, "at 400 K": {"pure": 73.2, "with_defects": 49.3}, "at 600 K": {"pure": 44.3, "with_defects": 33.7}, "with boundaries that limit free paths to 20 nm, at 300 K": {"pure": 14.3, "with_defects": 11.9}, "with boundaries that limit free paths to 100 nm, at 300 K": {"pure": 36.7, "with_defects": 25.3}, "with boundaries that limit free paths to 1000 nm, at 300 K": {"pure": 75.0, "with_defects": 43.7}}, "below_which_half_of_the_heat_is_carried_by_relaxation_times_at_300_K": {"frequency_THz": {"pure": 3.2}, "free_path_nm": {"pure": 220}}, "mean_scattering_rates_of_phonons_at_300_K_per_ns": {"1 THz": {"by_the_defects": 0.1, "by_their_mass_alone": 0.098, "by_their_bonds_alone": 0.00098, "in_the_pure_crystal": 2.7}, "1.5 THz": {"by_the_defects": 0.66, "by_their_mass_alone": 0.61, "by_their_bonds_alone": 0.0061, "in_the_pure_crystal": 5.5}, "2 THz": {"by_the_defects": 3.2, "by_their_mass_alone": 2.7, "by_their_bonds_alone": 0.027, "in_the_pure_crystal": 6.8}, "3 THz": {"by_the_defects": 74, "by_their_mass_alone": 46, "by_their_bonds_alone": 0.33, "in_the_pure_crystal": 24}, "4 THz": {"by_the_defects": 68, "by_their_mass_alone": 57, "by_their_bonds_alone": 2.7, "in_the_pure_crystal": 42}, "6 THz": {"by_the_defects": 39, "by_their_mass_alone": 30, "by_their_bonds_alone": 4.3, "in_the_pure_crystal": 55}}}, "lowest_resonance": "none up to 7.2 THz, below which over 90% of the pure crystal's heat is carried", "the_guest's_neighbours": [{"to": "4 Al", "distance_Å": 2.43, "stretching_constant_eV_per_Å2": 6.6}], "P's_neighbours_in_the_pure_crystal": [{"to": "4 Al", "distance_Å": 2.37, "stretching_constant_eV_per_Å2": 6.5}], "principal_stiffnesses_against_moving_that_atom_alone_eV_per_Å2": {"As": [12.3, 12.3, 12.3], "P in the pure crystal": [12.7, 12.7, 12.7]}}, "PBEsol": {"mean_conductivity_at_300_K_W_per_m_K": {"pure": 84.3, "1e17 per cm³": 84.2, "1e18 per cm³": 83.4, "1e19 per cm³": 77.1, "1e20 per cm³": 53.7, "1e21 per cm³": 24.4}, "defects_per_cm3_that_lower_it_by": {"a tenth": 1.2e+19, "half": 2.3e+20}, "with_1e20_defects_per_cm3": {"fall_at_300_K_percent": 36, "added_thermal_resistivity_at_300_K_m_K_per_kW": 6.7, "conductivity_at_300_K_with_part_of_the_scattering_W_per_m_K": {"the change of mass alone": 56.3, "the change of the bonds alone": 82.6}, "other_conductivities_W_per_m_K": {"at 200 K": {"pure": 153, "with_defects": 81.0}, "at 400 K": {"pure": 57.6, "with_defects": 40.5}, "at 600 K": {"pure": 34.6, "with_defects": 27.1}, "with boundaries that limit free paths to 20 nm, at 300 K": {"pure": 12.0, "with_defects": 10.3}, "with boundaries that limit free paths to 100 nm, at 300 K": {"pure": 28.6, "with_defects": 20.8}, "with boundaries that limit free paths to 1000 nm, at 300 K": {"pure": 57.2, "with_defects": 35.8}}, "below_which_half_of_the_heat_is_carried_by_relaxation_times_at_300_K": {"frequency_THz": {"pure": 2.6}, "free_path_nm": {"pure": 310}}, "mean_scattering_rates_of_phonons_at_300_K_per_ns": {"1 THz": {"by_the_defects": 0.13, "by_their_mass_alone": 0.12, "by_their_bonds_alone": 0.0016, "in_the_pure_crystal": 3.0}, "1.5 THz": {"by_the_defects": 0.92, "by_their_mass_alone": 0.82, "by_their_bonds_alone": 0.01, "in_the_pure_crystal": 6.0}, "2 THz": {"by_the_defects": 5.1, "by_their_mass_alone": 4.0, "by_their_bonds_alone": 0.051, "in_the_pure_crystal": 7.8}, "3 THz": {"by_the_defects": 96, "by_their_mass_alone": 65, "by_their_bonds_alone": 1.0, "in_the_pure_crystal": 37}, "4 THz": {"by_the_defects": 47, "by_their_mass_alone": 39, "by_their_bonds_alone": 6.4, "in_the_pure_crystal": 71}, "6 THz": {"by_the_defects": 32, "by_their_mass_alone": 24, "by_their_bonds_alone": 5.6, "in_the_pure_crystal": 87}}}, "lowest_resonance": "none up to 6.7 THz, below which over 90% of the pure crystal's heat is carried", "the_guest's_neighbours": [{"to": "4 Al", "distance_Å": 2.43, "stretching_constant_eV_per_Å2": 6.4}], "P's_neighbours_in_the_pure_crystal": [{"to": "4 Al", "distance_Å": 2.37, "stretching_constant_eV_per_Å2": 6.3}], "principal_stiffnesses_against_moving_that_atom_alone_eV_per_Å2": {"As": [11.4, 11.4, 11.4], "P in the pure crystal": [11.8, 11.8, 11.8]}}}, "agreement": "At 300 K, 1e20 of these defects per cm³ lower the mean conductivity by 40% in r²SCAN, 40% in HSE06 and 36% in PBEsol. So the methods agree closely on the added resistivity, whose largest value is 1.09 times the smallest. Beside that of the P that it replaces, the guest's mean stiffness is 3% lower in r²SCAN, 3% lower in HSE06 and 3% lower in PBEsol. In every method the change of mass alone scatters more than that of the bonds. None of them has a resonance in the range that was searched.", "structure": {"host": {"cell_in_Å": {"r²SCAN": {"a": 5.473}, "HSE06": {"a": 5.47}, "PBEsol": {"a": 5.471}}, "sites_in_r²SCAN": [["Al", "4a", 0.0, 0.0, 0.0], ["P", "4c", 0.25, 0.25, 0.25]], "starting_structure": "a measured one from the Crystallography Open Database"}, "the_guest's_place_in_r²SCAN_as_fractions_of_the_cell": [0.25, 0.25, 0.25], "nearby_atoms_in_r²SCAN_in_Å_from_the_guest_with_x_along_a_and_y_in_the_plane_of_a_and_b": [["As", 0.0, 0.0, 0.0], ["Al", -1.4, -1.4, -1.4], ["Al", 1.4, 1.4, -1.4], ["Al", 1.4, -1.4, 1.4], ["Al", -1.4, 1.4, 1.4], ["P", 2.75, 2.75, 0.0], ["P", -2.75, -2.75, 0.0], ["P", -2.75, 0.0, -2.75], ["P", 0.0, 2.75, -2.75], ["P", 2.75, 0.0, 2.75], ["P", 0.0, -2.75, 2.75], ["P", 2.75, -2.75, 0.0], ["P", 0.0, -2.75, -2.75], ["P", 2.75, 0.0, -2.75], ["P", -2.75, 2.75, 0.0], ["P", -2.75, 0.0, 2.75], ["P", 0.0, 2.75, 2.75]]}, "notes": {"on all the methods": ["These values are for this defect alone, spread at random, with no clusters or precipitates. The higher concentrations may be far more than the crystal can dissolve.", "Spin–orbit coupling is left out.", "In r²SCAN, the added resistivity at 1e20 per cm³ changes by 0.13% without the finest mesh of wavevectors, by relaxation times, and by 0.46% if the second neighbours' own force constants come from the strain alone.", "The pure crystal's own force constants and scattering rates were calculated once beforehand, in 86 core-hours, which the runs below leave out."]}, "run_times": ["r²SCAN relaxation in VASP, 2 runs (64 to 216 atoms): 249 to 396 s each on 32 vCPUs (Intel Xeon).", "r²SCAN relaxation in VASP (64 atoms): 41 s on 16 vCPUs (AMD EPYC).", "r²SCAN force constants in VASP (64 atoms): 346 s on 16 vCPUs (Intel Xeon).", "the change in the force constants, and the supercell's stability, 4 runs: 2 to 3 s each on 4 vCPUs (AMD EPYC, Intel Xeon).", "r²SCAN force constants in VASP, 2 runs (216 atoms): 1,203 to 2,081 s each on 32 vCPUs (AMD EPYC).", "the T-matrix, and the Boltzmann equation in phono3py, 3 runs: 309 to 395 s each on 16 vCPUs (AMD EPYC, Intel Xeon).", "the scattering's phase shifts, for any resonances, 3 runs: 77 to 91 s each on 16 vCPUs (AMD EPYC, Intel Xeon).", "HSE06 relaxation in VASP (64 atoms): 239 s on 16 vCPUs (Intel Xeon).", "HSE06 force constants in VASP (64 atoms): 794 s on 16 vCPUs (AMD EPYC).", "PBEsol relaxation in VASP (64 atoms): 42 s on 16 vCPUs (AMD EPYC).", "PBEsol force constants in VASP (64 atoms): 113 s on 16 vCPUs (AMD EPYC)."]}